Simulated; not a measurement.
{"formula": "Ba2Mg3Pt2", "space_group": "C2/m", "property": "orbital make-up of the electronic states", "method": {"name": "r²SCAN, with Löwdin's projections of the states", "program": "our DFT code", "known_error": "In our tests on 61 crystals, our DFT code and VASP agreed within 0.05 eV on a centre and 1 point on a share nine times in ten, but another choice of orbitals often changes a share by 10 to 60% of itself, and typically moves a centre by 0.1 eV, or by 0.3 for an early metal's d and 0.7 for a metal's p."}, "notes": ["Our DFT code projects the states on free atoms' orbitals, made orthogonal by Löwdin's method, and our own script averages over energy, so counts and shares are approximate.", "A shell's centre is the mean energy of the middle 80% of its filled states, over all its element's atoms, and its marks are the means around their 10% and 90% points. Its count includes its share of the bonds, so a formally empty shell has one too.", "Energies are from the Fermi level, and states are counted down to −12 eV, or −17 for Ba 5p. A shell may have gaps between its marks, so its centre is a mean and needn't be a level. Weight in a distant band can pull a mark far out, and the centre too.", "Densities of states are of both spins, and are converged to about 5%, except beside narrow peaks and in dips. Those at the Fermi level are averaged over about 0.1 eV, so beside a steep edge they take in its tail.", "The empty d shell of Ba is projected on for the shares, and not for the counts.", "The d shell of Ba is wide enough to take in part of the neighbours' states, so its weight at the Fermi level can be too high.", "These states are calculated without spin–orbit coupling, which would split Ba 5p and Pt 5d."], "caution": "Some of these results are doubtful; see the notes after them.", "structure": {"cell": {"a": 11.782, "b": 4.367, "c": 8.169, "beta": 117.61}, "sites": [["Ba", "4i", 0.3613, 0, 0.2252], ["Mg", "2a", 0, 0, 0], ["Mg", "4i", 0.1547, 0, 0.427], ["Pt", "4i", 0.3617, 0, 0.7837]], "relaxed_in": "r²SCAN", "starting_structure": "a calculated one from the Alexandria database"}, "values": {"filled_shells": {"Ba 5p": {"electrons_per_atom": 6.0, "centre_eV": -13.96, "lower_mark_eV": -14.3, "upper_mark_eV": -13.8}, "Pt 5d": {"electrons_per_atom": 9.5, "centre_eV": -2.96, "lower_mark_eV": -3.7, "upper_mark_eV": -2.3}}, "states_at_the_fermi_level_per_eV_per_atom": 0.45, "mean_states_per_eV_per_atom_in_ranges_from_the_fermi_level": {"−1.5 to 0 eV": 0.42, "−0.3 to 0 eV": 0.44, "0 to 0.3 eV": 0.46, "0 to 1.5 eV": 0.64}, "shares_at_the_fermi_level_percent": {"Ba 5d": 46, "Pt 5d": 8, "the rest": 46}, "states_at_the_fermi_level_per_eV_per_atom_of_its_element": {"Ba 5d": 0.72, "Pt 5d": 0.13}}, "ground_state": {"method": "r²SCAN", "program": "our DFT code", "energy_above_hull_meV_per_atom": 43, "magnetic_order": "none"}, "notes_on_the_results": {"notes": ["Within 1.5 eV of the Fermi level the density of states, per eV and atom and averaged over about 0.1 eV, is highest (0.85) at +0.95 eV. Within 1.5 eV of the Fermi level it is lowest (0.35) at −0.95 eV.", "The rest of the states lies in shells that aren't named, such as most elements' outer s, or in no orbital, as between the atoms. At the Fermi level it is so large that the named shells are a poor description. Most metals' empty p shells aren't projected on, so their neighbours' counts and shares take in part of that weight."]}, "run_times": {"this_property": ["Our DFT code, r²SCAN single point with density of states, 2 runs (7 atoms, 9×9×9 k-mesh, 17×17×17 k-mesh for the density of states): 46 to 72 s each on 16 vCPUs (AMD EPYC).", "Of these, the runs added for the analysis of the shells (methods run: r²SCAN) used 19 vCPU-minutes.", "Of these, the runs added for the analysis of the Fermi level (methods run: r²SCAN) used 12 vCPU-minutes.", "A calculation may also rest on runs that weren't added for it."]}}